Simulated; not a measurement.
{"formula": "Sc4Nb2Sn3C3", "space_group": "C2/c", "property": "Mössbauer parameters", "of": {"nucleus": "119Sn"}, "method": {"name": "r²SCAN", "program": "dft", "known_error": "In our tests its isomer shifts missed 27 measured ones by 0.12 mm/s on average, and its splittings were typically a quarter off, and too large for tin(II)."}, "notes": ["The parameters are for atoms at rest. Velocities are for the γ ray of 23.87 keV. The splitting has the sign of eQVzz, for the excited level's tabulated quadrupole moment Q of −132 mb (Stone, IAEA, INDC(NDS)-0833, 2021). A site's number counts its element's sites in the structure's order.", "The isomer shift is against CaSnO₃ or SnO₂, from the density at the nucleus by a straight line that is fitted to the measured shifts of 27 sites. How well it ranks similar crystals hasn't been tested.", "Spin–orbit coupling is left out, which can move the gradients at and beside Sn. In our tests it moved some heavy elements' by next to nothing, and Bi's in Bi₂Se₃ by over half."], "values": {"sites": {"Sn1": {"isomer_shift_mm_per_s": 2.11, "quadrupole_splitting_mm_per_s": 2.65, "Vzz_1e21_V_per_m2": -31.9, "asymmetry": 0.09, "Vzz_axis": "at 39° to its shortest bond (to Sc)"}, "Sn2": {"isomer_shift_mm_per_s": 2.14, "quadrupole_splitting_mm_per_s": 2.69, "Vzz_1e21_V_per_m2": -32.4, "asymmetry": 0.06, "Vzz_axis": "at 39° to its shortest bond (to Sc)"}}, "mean_isomer_shift_mm_per_s": 2.13}, "structure": {"cell": {"a": 9.946, "b": 5.759, "c": 14.757, "beta": 103.16}, "sites": [["Sc", "8f", 0.1122, 0.0754, 0.0856], ["Sc", "8f", 0.2174, 0.0877, 0.4143], ["Nb", "8f", 0.0608, 0.4135, 0.9239], ["Sn", "4e", 0, 0.8966, 0.25], ["Sn", "8f", 0.1567, 0.4268, 0.2484], ["C", "4c", 0.25, 0.25, 0], ["C", "8f", 0.0792, 0.262, 0.4999]], "relaxed_in": "r²SCAN", "starting_structure": "a calculated one from the Open Quantum Materials Database"}, "ground_state": {"method": "r²SCAN", "program": "dft", "energy_above_hull_meV_per_atom": 0, "magnetic_order": "none"}, "notes_on_the_results": {"notes": ["By Löwdin's projections, Sn1's valence shell holds 1.47 s and 2.91 p electrons, of which the p orbital along the axis of Vzz holds 1.26 electrons, and the two across it 0.83 each on average; Sn2's valence shell holds 1.48 s and 2.90 p electrons, of which the p orbital along the axis of Vzz holds 1.26 electrons, and the two across it 0.82 each on average. These counts move charge from anions to cations, so they compare only between sites with like neighbours, and to about 0.03 electron. In our tests such counts followed large changes of a gradient, but not always those of about 10%. In a few test crystals an s electron was worth about +3.6 mm/s of shift, and a p electron −0.4."]}, "run_times": {"this_property": ["r²SCAN single point with electric field gradients, 2 runs (24 atoms): 17 s (243 k-points) and 25 s (484 k-points) on 16 vCPUs (AMD EPYC).", "r²SCAN single point (24 atoms, 243 k-points): 34 s on 16 vCPUs (AMD EPYC).", "Together these used 20 vCPU-minutes."]}}